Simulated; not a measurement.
{"series": "Al(N(CH3)2)2* + TiF4* → Al(N(CH3)2)2F* + TiF3*, on the clean faces of conductors", "what_changes": "the face", "about": "These values are gathered from the members' own records, and the series may have further members that aren't given here. A pair of members is compared in the methods that have both. The methods disagree on it if two put it in opposite orders, each by more than any stated margin, and it's otherwise too close to tell if one is within that margin. Signs are counted likewise. A percentage is null where the mean size is within the margin. Agreement between methods doesn't show that they're right.", "quantities": [{"quantity": "the reaction's energy, in eV", "methods_and_checks": ["Plane-wave PAW DFT. rev-vdW-DF2 made the structures and vibrations, from starts that learned potentials proposed, and r²SCAN+rVV10, optB88-vdW and RPBE are single points on those structures. optB88-vdW is close kin to rev-vdW-DF2, so their agreement shows little, and RPBE has no dispersion, so it binds large fragments too weakly. A star marks what is adsorbed. Each fragment is alone in its cell on a clean face, where a film that grows is crowded and rough. Energies are electronic, with no zero-point energy unless they say so. Against 9 binding energies of H, O and small molecules on Ru, Rh and Ir, derived from measurements, the mean absolute error was 0.33 eV (29% of the mean size) in rev-vdW-DF2, 0.49 (43%) in r²SCAN+rVV10, 0.33 (29%) in optB88-vdW and 0.29 (25%) in RPBE. In rev-vdW-DF2, all of them were too strong. RPBE's error is mostly that of NH₃ and two alkanes, which it binds too weakly or not at all. In rev-vdW-DF2, 7 differences between them of over 0.2 eV (0.61 on average) were 25% off, and 100% had the right sign. So rev-vdW-DF2 missed our pass mark (0.2 eV and 25%, with differences under 50% off and 85% right in sign). Trends between faces are barely tested. No measured case had a halogen, a precursor or a large ligand, or was on Mo or a compound. In all 26 whole reactions that were checked against tabulated enthalpies (of metal halides, carbonyls and RuO₄), all four methods put the way from the gaseous precursor to the film too far uphill, by a mean 1.6 to 1.9 eV a molecule (47% to 57% of the mean size). Their spread doesn't show this error, and how it's shared among the steps is unknown."], "members": [{"member": "Al₃Ti(110)", "note": "TiF3* has a moment in r²SCAN+rVV10 that differs from rev-vdW-DF2's by over 2 μB, so that energy may include the slab's own magnetism.", "rev-vdW-DF2": 0.38, "r²SCAN+rVV10": 0.26, "optB88-vdW": 0.35, "RPBE": 0.39}, {"member": "γ-TiAl(110)", "note": "TiF3* has a moment, but r²SCAN+rVV10 would make the whole slab a magnet. So that method ran without spin, and its energy includes rev-vdW-DF2's change with spin, of -0.01 eV. TiF3* has a moment in RPBE that differs from rev-vdW-DF2's by over 2 μB, so that energy may include the slab's own magnetism.", "rev-vdW-DF2": 0.38, "r²SCAN+rVV10": 0.41, "optB88-vdW": 0.36, "RPBE": 0.37}], "agreement": {"margin": 0.05, "all methods but RPBE": {"on_each_member's_sign": {"agree": 2, "disagree": 0}, "on_each_pair's_order": {"agree": 0, "disagree": 0, "too_close_to_tell": 1}}, "all methods": {"on_each_member's_sign": {"agree": 2, "disagree": 0}, "on_each_pair's_order": {"agree": 0, "disagree": 0, "too_close_to_tell": 1}}, "r²SCAN+rVV10 against rev-vdW-DF2": {"on_each_member's_sign": {"agree": 2, "disagree": 0}, "on_each_pair's_order": {"agree": 0, "disagree": 0, "too_close_to_tell": 1}, "mean_difference": -0.045, "mean_absolute_difference_as_percent_of_the_mean_size": 19.7, "mean_absolute_difference_in_changes_between_members_as_percent_of_their_mean_size": null}, "optB88-vdW against rev-vdW-DF2": {"on_each_member's_sign": {"agree": 2, "disagree": 0}, "on_each_pair's_order": {"agree": 0, "disagree": 0, "too_close_to_tell": 1}, "mean_difference": -0.025, "mean_absolute_difference_as_percent_of_the_mean_size": 6.6, "mean_absolute_difference_in_changes_between_members_as_percent_of_their_mean_size": null}, "RPBE against rev-vdW-DF2": {"on_each_member's_sign": {"agree": 2, "disagree": 0}, "on_each_pair's_order": {"agree": 0, "disagree": 0, "too_close_to_tell": 1}, "mean_difference": 0.0, "mean_absolute_difference_as_percent_of_the_mean_size": 2.6, "mean_absolute_difference_in_changes_between_members_as_percent_of_their_mean_size": null}}}, {"quantity": "the barrier, as the rise from the reactants to the highest of them, the top and the products, in eV", "methods_and_checks": ["Plane-wave PAW DFT. rev-vdW-DF2 made the structures and vibrations, from starts that learned potentials proposed, and r²SCAN+rVV10, optB88-vdW and RPBE are single points on those structures. optB88-vdW is close kin to rev-vdW-DF2, so their agreement shows little, and RPBE has no dispersion, so it binds large fragments too weakly. A star marks what is adsorbed. Each fragment is alone in its cell on a clean face, where a film that grows is crowded and rough. Energies are electronic, with no zero-point energy unless they say so. Against 15 barriers of small molecules on Ru, Rh, Ir and NiAl, derived from measurements (three are those of functionals that match molecular beams, one of them RPBE), the mean absolute error was 0.41 eV (46% of the mean size) in rev-vdW-DF2, 0.50 (55%) in r²SCAN+rVV10, 0.35 (39%) in optB88-vdW and 0.16 (18%) in RPBE. On average rev-vdW-DF2 put the 7 from the gas 0.56 eV (77%) too low, the 5 splittings on the surface 0.29 eV (31%) too low and the 3 recombinations 0.28 eV (22%) too high. In rev-vdW-DF2, 29 differences between them of over 0.2 eV (0.87 on average) were 58% off, and 86% had the right sign. So rev-vdW-DF2 missed our pass mark (0.2 eV and 25%, with differences under 50% off and 85% right in sign). RPBE met it. Trends between faces are barely tested. No measured case had a halogen, a precursor or a large ligand, or was on Mo or a silicide. In all 26 whole reactions that were checked against tabulated enthalpies (of metal halides, carbonyls and RuO₄), all four methods put the way from the gaseous precursor to the film too far uphill, by a mean 1.6 to 1.9 eV a molecule (47% to 57% of the mean size). Their spread doesn't show this error, and how it's shared among the steps is unknown."], "members": [{"member": "Al₃Ti(110)", "note": "TiF3* has a moment in r²SCAN+rVV10 that differs from rev-vdW-DF2's by over 2 μB, so that energy may include the slab's own magnetism.", "rev-vdW-DF2": 0.55, "r²SCAN+rVV10": 0.59, "optB88-vdW": 0.52, "RPBE": 0.66}, {"member": "γ-TiAl(110)", "note": "TiF3* has a moment, but r²SCAN+rVV10 would make the whole slab a magnet. So that method ran without spin, and its energy includes rev-vdW-DF2's change with spin, of -0.01 eV. TiF3* has a moment in RPBE that differs from rev-vdW-DF2's by over 2 μB, so that energy may include the slab's own magnetism.", "rev-vdW-DF2": 0.45, "r²SCAN+rVV10": 0.48, "optB88-vdW": 0.42, "RPBE": 0.59}], "agreement": {"margin": 0.05, "all methods but RPBE": {"on_each_member's_sign": {"agree": 2, "disagree": 0}, "on_each_pair's_order": {"agree": 1, "disagree": 0}}, "all methods": {"on_each_member's_sign": {"agree": 2, "disagree": 0}, "on_each_pair's_order": {"agree": 1, "disagree": 0}}, "r²SCAN+rVV10 against rev-vdW-DF2": {"on_each_member's_sign": {"agree": 2, "disagree": 0}, "on_each_pair's_order": {"agree": 1, "disagree": 0}, "mean_difference": 0.035, "mean_absolute_difference_as_percent_of_the_mean_size": 7.0, "mean_absolute_difference_in_changes_between_members_as_percent_of_their_mean_size": 10.0}, "optB88-vdW against rev-vdW-DF2": {"on_each_member's_sign": {"agree": 2, "disagree": 0}, "on_each_pair's_order": {"agree": 1, "disagree": 0}, "mean_difference": -0.03, "mean_absolute_difference_as_percent_of_the_mean_size": 6.0, "mean_absolute_difference_in_changes_between_members_as_percent_of_their_mean_size": 0.0}, "RPBE against rev-vdW-DF2": {"on_each_member's_sign": {"agree": 2, "disagree": 0}, "on_each_pair's_order": {"agree": 1, "disagree": 0}, "mean_difference": 0.125, "mean_absolute_difference_as_percent_of_the_mean_size": 25.0, "mean_absolute_difference_in_changes_between_members_as_percent_of_their_mean_size": 30.0}}}]}